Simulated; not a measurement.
{"formula": "Co3Ni3Rh2", "space_group": "Pmmn", "property": "plasma frequency and Fermi velocity", "method": {"name": "r²SCAN", "program": "The DFT code and BoltzTraP2 26.3.1", "known_error": "In our tests on 28 metals, its plasma frequencies missed the measured ones by 13% in the median and were mostly too high, most of all in the magnets Fe and FeSn, at 1.7 and 2.6 times the measured."}, "notes": ["BoltzTraP2 interpolated the bands from 9407 irreducible k-points. The sums over the Fermi surface are at 300 K, without spin–orbit coupling. The plasma frequency is Drude's, unscreened. All electrons are taken to have one mean free path λ, which isn't calculated. Correlations that make electrons heavier are left out.", "These are the figures of the magnetic order that is given, and can change much with that order.", "The remaining notes are on the crystal's structure and ground state.", "r²SCAN puts the magnetic metals Cr, Fe and Co too low in energy beside many of their compounds, so one that has been made can seem unstable, most of all where that element is among its competing phases.", "r²SCAN can give a metal moments that are too large, or that the real one lacks, and can choose the wrong order."], "caution": "The crystal's structure or ground state is in some doubt; see the notes after the results.", "values": {"plasma_frequency_eV": 4.67, "rms_fermi_velocity_1e5_m_per_s": 3.77, "resistivity_times_mean_free_path_1e-16_ohm_m2": 11.5, "lowest_plasma_frequency_eV": 4.4, "highest_plasma_frequency_eV": 4.99, "resistivity_times_mean_free_path_along_best_axis_1e-16_ohm_m2": 9.84, "resistivity_times_mean_free_path_along_worst_axis_1e-16_ohm_m2": 14.9, "spin_polarisation_of_current_percent": 62}, "structure": {"origin_choice": 2, "cell": {"a": 4.101, "b": 10.219, "c": 4.424}, "sites": [["Co", "2a", 0.25, 0.25, 0.1716], ["Co", "4e", 0.25, 0.4993, 0.1607], ["Ni", "2b", 0.25, 0.75, 0.1554], ["Ni", "4e", 0.25, 0.1316, 0.6856], ["Rh", "4e", 0.25, 0.6192, 0.6562]], "relaxed_in": "r²SCAN", "starting_structure": "a calculated one from the Alexandria database"}, "ground_state": {"method": "r²SCAN", "program": "dft", "energy_above_hull_meV_per_atom": 2, "magnetic_order": "ferromagnetic"}, "notes_on_the_results": {"notes": ["The plasma frequency is 4.99 eV along b, 4.61 along a and 4.40 along c, with a root mean square of 4.67.", "The resistivity times λ is 9.84 × 10⁻¹⁶ Ω m² along b, 11.0 along a and 14.9 along c, with a harmonic mean of 11.5.", "The mean plasma frequency is 4.20 eV for the majority spin and 2.04 eV for the minority spin, which add in squares. In these sums the two spins have 0.13 and 0.55 states per eV and atom, with root-mean-square velocities of 7.66 and 1.84 × 10⁵ m/s. With one relaxation time, the current's spin polarisation is 62%, in favour of the majority spin.", "The remaining notes are on the crystal's structure and ground state.", "The ground state leaves out spin–orbit coupling, which is strong on Rh, and can change or remove the moments, and with them the order and any gap."]}, "run_times": {"this_property": ["r²SCAN single point with band energies, 76 runs (16 atoms, 504 k-points, spin-polarised): from 34 s (bands at 236 k-points) to 3.0 min (bands at 235 k-points) on 16 vCPUs, summing to 85 min.", "BoltzTraP2, band interpolation and Boltzmann transport, 4 runs (16 atoms): from 14 s (26 bands, 210 irreducible k-points) to 37 s (24 bands, 1,265 irreducible k-points) on 4 vCPUs (AMD EPYC), summing to 97 s.", "BoltzTraP2, band interpolation and Boltzmann transport, 2 runs (16 atoms, 26 bands): 66 s (3,465 irreducible k-points) and 5.8 min (9,407 irreducible k-points) on 32 vCPUs.", "Together these used 26 vCPU-hours."]}}